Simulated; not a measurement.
{"formula": "Mg6In2N", "space_group": "Fm-3m", "property": "phonon spectrum", "method": {"name": "harmonic phonons by finite displacements in r²SCAN", "program": "The DFT code for the forces and phonopy 4.13 for the interpolation, with our own scripts for the force constants and sums", "known_error": "In our tests on crystals that r²SCAN makes metals without moments, the entropy at 298 K was typically 2% from the measured one and at worst 13% too low (13 crystals), the highest optical frequency at Γ, without any longitudinal shift, typically 4% and at worst 14% (14), and the zone's boundary wasn't tested."}, "notes": ["The force constants are from frozen waves at 3 distinct wavevectors, on a superlattice that is at least 12 Å across.", "The electrons are smeared by 0.15 eV, which weakens any anomaly that comes from the Fermi surface.", "The sums over the modes are given whether or not the crystal survives to each temperature, and leave out anharmonicity, thermal expansion and the electrons' part.", "The k-points can move a metal's low modes far: in our tests a denser mesh raised one by half in one metal, and made a large imaginary one real in another.", "An instability that the Fermi surface causes between the calculated wavevectors could be missed, as could a weak one to a uniform strain.", "The Debye temperature is that of a Debye spectrum with the same mean frequency, and can lie far from the usual one, which rests on the sound waves.", "The dispersion's lines are in the reciprocal axes of the conventional cell, and run from Γ up to the wave that doubles the primitive cell. A point with * is interpolated, which is least sure for the lowest branches, and can make a real mode imaginary."], "values": {"has_imaginary_modes": false, "highest_frequency_cm-1": 447, "optical_frequencies_at_gamma_cm-1": [90, 90, 90, 123, 123, 123, 146, 146, 146, 196, 196, 196, 220, 220, 261, 261, 261, 272, 272, 272, 353, 442, 442, 442], "frequencies_at_zone_boundary_cm-1": {"L": [63, 63, 79, 79, 90, 96, 139, 139, 149, 149, 156, 170, 172, 201, 201, 224, 226, 226, 248, 248, 252, 252, 271, 332, 438, 438, 446], "X": [79, 79, 83, 83, 90, 101, 115, 145, 145, 175, 181, 181, 186, 203, 203, 210, 210, 217, 228, 247, 250, 253, 253, 318, 441, 441, 447]}, "dispersion_cm-1": {"(ζ, 0, 0)": {"ζ = 0": [0, 0, 0, 90, 90, 90, 123, 123, 123, 146, 146, 146, 196, 196, 196, 220, 220, 261, 261, 261, 272, 272, 272, 353, 442, 442, 442], "ζ = 1/2*": [56, 56, 76, 87, 87, 89, 119, 141, 141, 150, 150, 152, 191, 196, 196, 219, 223, 244, 244, 255, 264, 264, 266, 338, 441, 441, 443], "ζ = 1": [79, 79, 83, 83, 90, 101, 115, 145, 145, 175, 181, 181, 186, 203, 203, 210, 210, 217, 228, 247, 250, 253, 253, 318, 441, 441, 447]}, "(ζ, ζ, 0)": {"ζ = 0": [0, 0, 0, 90, 90, 90, 123, 123, 123, 146, 146, 146, 196, 196, 196, 220, 220, 261, 261, 261, 272, 272, 272, 353, 442, 442, 442], "ζ = 1/2*": [54, 73, 83, 85, 86, 93, 138, 145, 146, 154, 155, 157, 181, 193, 202, 223, 231, 236, 239, 242, 253, 256, 267, 331, 438, 442, 444], "ζ = 1": [79, 79, 83, 83, 90, 101, 115, 145, 145, 175, 181, 181, 186, 203, 203, 210, 210, 217, 228, 247, 250, 253, 253, 318, 441, 441, 447]}, "(ζ, ζ, ζ)": {"ζ = 0": [0, 0, 0, 90, 90, 90, 123, 123, 123, 146, 146, 146, 196, 196, 196, 220, 220, 261, 261, 261, 272, 272, 272, 353, 442, 442, 442], "ζ = 1/4*": [40, 40, 75, 87, 87, 89, 130, 130, 135, 148, 148, 150, 187, 198, 198, 222, 222, 248, 253, 253, 265, 265, 272, 343, 440, 440, 444], "ζ = 1/2": [63, 63, 79, 79, 90, 96, 139, 139, 149, 149, 156, 170, 172, 201, 201, 224, 226, 226, 248, 248, 252, 252, 271, 332, 438, 438, 446]}}, "density_of_states": {"bin_width_cm-1": 25, "percent_of_modes": [0, 1, 5, 16, 1, 11, 10, 9, 8, 14, 10, 0, 1, 2, 0, 0, 0, 11]}, "mean_frequency_cm-1": 205, "mean_frequency_by_element_cm-1": {"Mg": 211, "In": 91, "N": 400}, "debye_temperature_of_the_mean_frequency_K": 394, "widest_gap_cm-1": 85, "branch_groups": [{"branches": 6, "range_cm-1": [0, 101], "kinetic_energy_percent": {"In": 88, "Mg": 11}}, {"branches": 17, "range_cm-1": [115, 272], "kinetic_energy_percent": {"Mg": 93}}, {"branches": 1, "range_cm-1": [318, 353], "kinetic_energy_percent": {"Mg": 100}}, {"branches": 3, "range_cm-1": [438, 447], "kinetic_energy_percent": {"N": 83, "Mg": 17}}], "zero_point_energy_meV_per_atom": 38.2, "vibrational_free_energy_meV_per_atom": {"50 K": 38, "100 K": 35, "200 K": 18, "298 K": -8, "600 K": -130, "1000 K": -351}, "vibrational_entropy_J_per_K_mol_atoms": {"50 K": 2.8, "100 K": 9.4, "200 K": 21.4, "298 K": 30.0, "600 K": 46.5, "1000 K": 59.1}, "isochoric_heat_capacity_J_per_K_mol_atoms": {"50 K": 5.8, "100 K": 13.6, "200 K": 20.4, "298 K": 22.6, "600 K": 24.3, "1000 K": 24.7}, "isochoric_specific_heat_at_298_K_J_per_g_K": 0.523, "mean_on_site_force_constant_N_per_m": {"Mg": 71, "In": 63, "N": 140}, "rms_displacement_along_one_axis_at_298_K_Å": {"Mg": 0.108, "In": 0.103, "N": 0.092}, "rms_displacement_along_one_axis_at_0_K_Å": {"Mg": 0.061, "In": 0.042, "N": 0.06}}, "structure": {"cell": {"a": 8.832}, "sites": [["Mg", "24e", 0.244, 0, 0], ["In", "8c", 0.25, 0.25, 0.25], ["N", "4a", 0, 0, 0]], "relaxed_in": "r²SCAN", "starting_structure": "a calculated one from the Alexandria database"}, "ground_state": {"method": "r²SCAN", "program": "dft", "energy_above_hull_meV_per_atom": 38, "magnetic_order": "none"}, "notes_on_the_results": {"notes": ["The zone's boundary is listed only where a wave doubles the cell. The softest mode there has 73% of its kinetic energy on In and 24% on Mg, and moves the atoms mostly across the wavevector. In moves furthest."]}, "run_times": {"this_property": ["r²SCAN single point (9 atoms, 8×8×8 k-mesh): 11 s on 4 vCPUs (Intel Xeon).", "r²SCAN single point, 11 runs: from 10 s (9 atoms, 8×8×8 k-mesh) to 55 s (18 atoms, 256 k-points) on 16 vCPUs, summing to 7.1 min.", "phonopy, phonon spectrum and thermal properties from given force constants (9 atoms): 1 s on 4 vCPUs (AMD EPYC).", "phonopy, phonon density of states from given force constants (9 atoms): 1 s on 4 vCPUs (AMD EPYC).", "phonopy, phonon dispersion from given force constants (9 atoms): 1 s on 4 vCPUs (AMD EPYC).", "Together these used 1.9 vCPU-hours."]}}